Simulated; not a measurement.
{"series": "Ions by the loss of CO from Rh(CO)L (L neutral), in the gas", "what_changes": "the ligand L", "about": "These values are gathered from the members' own records, and the series may have further members that aren't given here. A pair of members is compared in the methods that have both. The methods disagree on it if two put it in opposite orders, each by more than any stated margin, and it's otherwise too close to tell if one is within that margin. Signs are counted likewise. A percentage is null where the mean size is within the margin. Agreement between methods doesn't show that they're right.", "quantities": [{"quantity": "the threshold at 0 K of dissociative ionisation, in eV", "methods_and_checks": ["A threshold is the least energy that an electron has to bring for the parts at rest, with no barrier or resonance calculated, and a negative one means that the step gives out energy. Single points in PySCF, in a triple-zeta basis with diffuse functions (quadruple zeta for CCSD(T)), on ωB97X-D3(BJ) structures, with a shared spin–orbit shift and, unless the value is vertical, zero-point energy. A member may never have been made. Each ion has the lowest form that any start reached. Other isomers weren't searched for, and may lie lower. The check that follows covers only the members that are marked as within it. On 16 measured thresholds of dissociative ionisation (of halomethanes, three hydrides and three carbonyls), ωB97M-V is off by a mean of 0.25 eV (2.1%), which passes the limit of 3% that was set beforehand, as do its trends."], "members": [{"member": "e⁻ + Rh(C2H4)(CO) → Rh(C2H4)⁺ + CO + 2 e⁻ (L = C2H4, ethylene)", "ωB97M-V": 8.56, "PBE0-D3(BJ)": 8.97, "r²SCAN-D4": 9.29, "B2GP-PLYP-D3(BJ)": 9.06, "CCSD(T)": 8.89}, {"member": "e⁻ + Rh(CO)2 → Rh(CO)⁺ + CO + 2 e⁻ (L = CO, carbonyl)", "note": "ωB97M-V is 0.42 eV from CCSD(T) for this value, so the main value is unsure. CCSD(T) is unsure, since its triples move it by 0.74 eV for this value.", "ωB97M-V": 8.92, "PBE0-D3(BJ)": 9.45, "r²SCAN-D4": 9.87, "B2GP-PLYP-D3(BJ)": 9.58, "CCSD(T)": 9.34}, {"member": "e⁻ + Rh(CO)(NO) → Rh(NO)⁺ + CO + 2 e⁻ (L = NO, nitrosyl)", "note": "ωB97M-V is 0.57 eV from CCSD(T) for this value, so the main value is unsure. In the reference determinant of CCSD(T), Rh(NO)⁺ is a mixture of spins (⟨S²⟩ is 0.92, against 0.75 for a pure doublet), which makes CCSD(T) less sure.", "ωB97M-V": 9.46, "PBE0-D3(BJ)": 9.96, "r²SCAN-D4": 10.42, "B2GP-PLYP-D3(BJ)": 10.13, "CCSD(T)": 10.03}, {"member": "e⁻ + Rh(CO)(N2) → Rh(N2)⁺ + CO + 2 e⁻ (L = N2, dinitrogen)", "note": "ωB97M-V is 0.36 eV from CCSD(T) for this value, so the main value is unsure. CCSD(T) is unsure, since its triples move it by 0.64 eV for this value.", "ωB97M-V": 9.1, "PBE0-D3(BJ)": 9.55, "r²SCAN-D4": 9.96, "B2GP-PLYP-D3(BJ)": 9.67, "CCSD(T)": 9.46}, {"member": "e⁻ + Rh(CO)(CNMe) → Rh(CNMe)⁺ + CO + 2 e⁻ (L = CNMe, methyl isocyanide)", "ωB97M-V": 8.11, "PBE0-D3(BJ)": 8.43, "r²SCAN-D4": 8.73, "B2GP-PLYP-D3(BJ)": 8.63, "CCSD(T)": 8.44}, {"member": "e⁻ + Rh(CO)(PF3) → Rh(PF3)⁺ + CO + 2 e⁻ (L = PF3, trifluorophosphine)", "note": "ωB97M-V is 0.35 eV from CCSD(T) for this value, so the main value is unsure. CCSD(T) is unsure, since its triples move it by 0.67 eV for this value.", "ωB97M-V": 8.97, "PBE0-D3(BJ)": 9.36, "r²SCAN-D4": 9.69, "B2GP-PLYP-D3(BJ)": 9.53, "CCSD(T)": 9.32}, {"member": "e⁻ + Rh(CO)(PH3) → Rh(PH3)⁺ + CO + 2 e⁻ (L = PH3, phosphine)", "ωB97M-V": 8.39, "PBE0-D3(BJ)": 8.64, "r²SCAN-D4": 8.91, "B2GP-PLYP-D3(BJ)": 8.83, "CCSD(T)": 8.68}, {"member": "e⁻ + Rh(CO)(PMe3) → Rh(PMe3)⁺ + CO + 2 e⁻ (L = PMe3, trimethylphosphine)", "ωB97M-V": 7.73, "PBE0-D3(BJ)": 7.9, "r²SCAN-D4": 8.13, "B2GP-PLYP-D3(BJ)": 8.18, "CCSD(T)": 8.04}, {"member": "e⁻ + Rh(CO)(NH3) → Rh(NH3)⁺ + CO + 2 e⁻ (L = NH3, ammine)", "note": "ωB97M-V is 0.43 eV from CCSD(T) for this value, so the main value is unsure. CCSD(T) is unsure, since its triples move it by 0.63 eV for this value.", "ωB97M-V": 8.36, "PBE0-D3(BJ)": 8.74, "r²SCAN-D4": 9.12, "B2GP-PLYP-D3(BJ)": 8.95, "CCSD(T)": 8.79}], "agreement": {"margin": 0.05, "all methods": {"on_each_member's_sign": {"agree": 9, "disagree": 0}, "on_each_pair's_order": {"agree": 34, "disagree": 0, "too_close_to_tell": 2}}, "PBE0-D3(BJ) against ωB97M-V": {"on_each_member's_sign": {"agree": 9, "disagree": 0}, "on_each_pair's_order": {"agree": 34, "disagree": 0, "too_close_to_tell": 2}, "mean_difference": 0.378, "mean_absolute_difference_as_percent_of_the_mean_size": 4.4, "mean_absolute_difference_in_changes_between_members_as_percent_of_their_mean_size": 21.3}, "r²SCAN-D4 against ωB97M-V": {"on_each_member's_sign": {"agree": 9, "disagree": 0}, "on_each_pair's_order": {"agree": 34, "disagree": 0, "too_close_to_tell": 2}, "mean_difference": 0.724, "mean_absolute_difference_as_percent_of_the_mean_size": 8.4, "mean_absolute_difference_in_changes_between_members_as_percent_of_their_mean_size": 34.8}, "B2GP-PLYP-D3(BJ) against ωB97M-V": {"on_each_member's_sign": {"agree": 9, "disagree": 0}, "on_each_pair's_order": {"agree": 34, "disagree": 0, "too_close_to_tell": 2}, "mean_difference": 0.551, "mean_absolute_difference_as_percent_of_the_mean_size": 6.4, "mean_absolute_difference_in_changes_between_members_as_percent_of_their_mean_size": 15.3}, "CCSD(T) against ωB97M-V": {"on_each_member's_sign": {"agree": 9, "disagree": 0}, "on_each_pair's_order": {"agree": 34, "disagree": 0, "too_close_to_tell": 2}, "mean_difference": 0.377, "mean_absolute_difference_as_percent_of_the_mean_size": 4.4, "mean_absolute_difference_in_changes_between_members_as_percent_of_their_mean_size": 14.5}}}, {"quantity": "the threshold at 0 K of dissociative attachment, with the electron on what remains, in eV"}]}